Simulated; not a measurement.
{"formula": "Ac2PuO6", "space_group": "Pnnm", "property": "effective masses", "method": {"name": "r²SCAN without spin–orbit coupling or phonons, as the bare bands' conductivity masses, averaged over each edge's carriers at 300 K", "program": "The DFT code and BoltzTraP2 26.3.1"}, "notes": ["A carrier's mass is the harmonic mean over directions.", "The distance to the next band is the least at one k-point, among the states within 0.1 eV of the edge.", "A density-of-states mass is that of one band with both spins which would hold as many carriers.", "The moments are held in their order, which a real crystal may have lost at 300 K. Another order, even of nearly the same energy, can halve or double a heavy mass.", "Values are capped at 50 mₑ. A heavier mass is only rough, and the interpolation's noise can make it far too light.", "In reality an actinide's 5f bands are much changed by spin–orbit coupling and by correlation, which are left out, so the figures for any edge that is made of them are only a rough guide.", "Coordinates of k are in the reciprocal axes of the conventional cell.", "The remaining notes are on the crystal's structure and ground state.", "A partly filled 5f shell has several states in r²SCAN, and a calculation can end in one that is up to 0.1 eV per atom above the lowest, with another gap and another ranking of the magnetic orders.", "r²SCAN puts the filled 5f levels of plutonium too high and the empty ones too low, so the real gap may be much wider than r²SCAN's, as it was by 1.5 to 2 eV in our tests of three dioxides.", "r²SCAN can choose the wrong magnetic order, or give one to a crystal that really has none."], "caution": "Some of these results are doubtful; see the notes after them.", "values": {"electron_mass_mₑ": 6.8, "electron_masses_by_direction_mₑ": {"along b": 4.3, "along c": 8.0, "along a": 12}, "electron_density_of_states_mass_mₑ": 6.2, "effective_density_of_conduction_states_at_300_K_per_cm3": 3.9e+20, "conduction_bottom_at": "zone-boundary point k = (0.5, 0, 0.5)", "distance_to_the_next_conduction_band_of_its_spin_eV": 0.0, "distance_to_the_conduction_bottom_of_the_other_spin_eV": 0.68, "hole_mass_mₑ": 5.8, "hole_masses_by_direction_mₑ": {"along a": 2.5, "along b": 9.7, "along c": "over 50"}, "hole_density_of_states_mass_mₑ": 6.4, "effective_density_of_valence_states_at_300_K_per_cm3": 4.1e+20, "valence_top_at": "near k = (0.44, 0, 0.03)", "distance_to_the_next_valence_band_of_its_spin_eV": 0.0, "distance_to_the_valence_top_of_the_other_spin_eV": 1.1}, "structure": {"cell": {"a": 6.066, "b": 6.174, "c": 9.627}, "sites": [["Ac", "4e", 0, 0, 0.2803], ["Pu", "2c", 0, 0.5, 0], ["O", "4g", 0.2801, 0.3395, 0], ["O", "8h", 0.151, 0.6907, 0.1561]], "relaxed_in": "r²SCAN", "starting_structure": "a calculated one from the Alexandria database"}, "ground_state": {"method": "r²SCAN", "program": "dft", "energy_above_hull_meV_per_atom": 57, "magnetic_order": "ferromagnetic", "kind_of_order_is_decided_in_this_method": false}, "notes_on_the_results": {"notes": ["Two bands of one spin meet at the conduction bottom, to within 5 meV.", "The valence band comes within 0.02 eV of its top at the zone-boundary point k = (0.5, 0, 0.5) too.", "Holes, whose edge lies at a point near k = (0.44, 0, 0.03): 2.54 mₑ along a, 9.67 along b and 52 along c, with a harmonic mean of 5.81. Their band comes within 0.02 eV of that edge at the zone-boundary point k = (0.5, 0, 0.5), where the gap counts as direct. Their density-of-states mass, that of one band with both spins which would hold as many carriers as all their valleys do, is 6.45 mₑ. At the edge's own wavevector, the next band of its spin lies 0.03 eV lower. Among the states within 0.1 eV of the edge, that vertical distance falls to zero. The other spin's edge lies about 1.10 eV lower.", "The gap of these bands, 0.91 eV, is well under HSE06's, 2.77, so their edges may be other states than the real ones, or have other shapes.", "The remaining notes are on the crystal's structure and ground state.", "The ground state's moments on plutonium are the spins alone, without the orbital moments that spin–orbit coupling brings. The real moments on plutonium, and their order, may be quite different, or they may vanish.", "The magnetic order is undecided, since the lowest states are too close to rank with confidence.", "The gap depends on the order: in r²SCAN and on the same k-points, another state, with opposed spins and no net moment, has a gap that is 0.18 eV wider."], "on_the_method": {"known_error": "We have no test on magnets or on bands as narrow as its electrons' and holes', whose masses depend strongly on the functional, and whose real carriers often hop as small polarons."}}, "run_times": {"this_property": ["r²SCAN single point with band energies, 6 runs (18 atoms, 108 k-points, spin-polarised): from 43 s (bands at 36 k-points) to 1.9 min (bands at 320 k-points) on 16 vCPUs, summing to 8.6 min.", "BoltzTraP2, band interpolation and Boltzmann transport (18 atoms, 6 bands, 322 irreducible k-points): 5 s on 4 vCPUs (AMD EPYC).", "Together these used 2.3 vCPU-hours."]}}